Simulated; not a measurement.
{"formula": "C14H18N2O3S", "space_group": "P-1", "property": "electric field gradients and quadrupole couplings", "method": {"name": "r²SCAN+rVV10", "program": "dft", "known_error": "In our tests on 74 crystals, 83 quadrupole couplings of various elements lay typically 10% from the measured ones, and within 25% four times in five, though small ones can be far off."}, "notes": ["The gradients are for atoms at rest. Vzz is the tensor's principal value of largest size. A coupling is the size of eQVzz/h, for the isotope's tabulated quadrupole moment Q (Stone, IAEA, INDC(NDS)-0833, 2021). A site's number counts its element's sites in the structure's order.", "Our tests had no ²H, and no ¹⁴N in a molecule. Where water or a CH₃, NH₃ or NH₄ group turns, a measured coupling is an average, and can be far smaller.", "The remaining notes are on the crystal's structure and ground state.", "In a crystal of molecules, the gap in r²SCAN+rVV10 was typically 35 to 45% narrower than by G₀W₀ in our tests."], "caution": "Some of these results are doubtful; see the notes after them.", "structure": {"cell": {"a": 8.192, "b": 9.231, "c": 10.967, "alpha": 111.65, "beta": 106.3, "gamma": 98.25}, "sites": [["C", "2i", 0.018, 0.2539, 0.2134], ["C", "2i", 0.0192, 0.268, 0.8274], ["C", "2i", 0.123, 0.9013, 0.8401], ["C", "2i", 0.0928, 0.3489, 0.3724], ["C", "2i", 0.1684, 0.4086, 0.8696], ["C", "2i", 0.2132, 0.9471, 0.3634], ["C", "2i", 0.2294, 0.5068, 0.4163], ["C", "2i", 0.2501, 0.5189, 1.0112], ["C", "2i", 0.2299, 0.434, 0.7705], ["C", "2i", 0.2688, 0.0317, 0.5209], ["C", "2i", 0.3637, 0.1, 0.0661], ["C", "2i", 0.3869, 0.6537, 0.052], ["C", "2i", 0.3693, 0.5664, 0.8108], ["C", "2i", 0.4471, 0.6795, 0.9521], ["H", "2i", -0.0155, 0.3729, 0.4098], ["H", "2i", 0.0354, 0.6719, 0.8372], ["H", "2i", 0.124, 0.2227, 0.1746], ["H", "2i", 0.171, 0.5817, 0.369], ["H", "2i", 0.1741, 0.0247, 0.3128], ["H", "2i", 0.182, 0.9038, 0.036], ["H", "2i", 0.161, 0.0713, 0.5511], ["H", "2i", 0.1524, 0.275, 0.4204], ["H", "2i", 0.2036, 0.4981, 0.0882], ["H", "2i", 0.1687, 0.3481, 0.6608], ["H", "2i", 0.3174, 0.9032, 0.3301], ["H", "2i", 0.2828, 0.5791, 0.5301], ["H", "2i", 0.3395, 0.1286, 0.8914], ["H", "2i", 0.3403, 0.4822, 0.3827], ["H", "2i", 0.3089, 0.9531, 0.5706], ["H", "2i", 0.3806, 0.1384, 0.5615], ["H", "2i", 0.4484, 0.7414, 0.1615], ["H", "2i", 0.4188, 0.5827, 0.7342], ["O", "2i", 0.026, 0.7721, 0.0901], ["O", "2i", 0.0629, 0.8089, 0.3121], ["O", "2i", 0.1509, 0.9661, 0.7658], ["N", "2i", 0.2185, 0.9654, 0.9832], ["N", "2i", 0.4117, 0.1837, -0.0023], ["S", "2i", 0.4627, 0.1374, 0.2339]], "relaxed_in": "r²SCAN+rVV10", "starting_structure": "a measured one from the Crystallography Open Database"}, "values": {"sites": {"C1": {"Vzz_1e21_V_per_m2": 0.86, "asymmetry": 0.26}, "C2": {"Vzz_1e21_V_per_m2": -3.31, "asymmetry": 0.95}, "C3": {"Vzz_1e21_V_per_m2": 3.84, "asymmetry": 0.79}, "C4": {"Vzz_1e21_V_per_m2": 0.71, "asymmetry": 0.81}, "C5": {"Vzz_1e21_V_per_m2": 1.81, "asymmetry": 0.8}, "C6": {"Vzz_1e21_V_per_m2": 5.0, "asymmetry": 0.1}, "C7": {"Vzz_1e21_V_per_m2": 0.62, "asymmetry": 0.3}, "C8": {"Vzz_1e21_V_per_m2": 3.26, "asymmetry": 0.06}, "C9": {"Vzz_1e21_V_per_m2": 3.32, "asymmetry": 0.1}, "C10": {"Vzz_1e21_V_per_m2": 0.64, "asymmetry": 0.68}, "C11": {"Vzz_1e21_V_per_m2": -2.22, "asymmetry": 0.98}, "C12": {"Vzz_1e21_V_per_m2": 2.27, "asymmetry": 0.32}, "C13": {"Vzz_1e21_V_per_m2": 2.68, "asymmetry": 0.38}, "C14": {"Vzz_1e21_V_per_m2": -3.19, "asymmetry": 0.21}, "H1": {"Vzz_1e21_V_per_m2": 2.74, "asymmetry": 0.03, "isotope": "2H", "quadrupole_coupling_size_MHz": 0.189, "highest_NQR_line_MHz": 0.143}, "H2": {"Vzz_1e21_V_per_m2": 2.69, "asymmetry": 0.07, "isotope": "2H", "quadrupole_coupling_size_MHz": 0.186, "highest_NQR_line_MHz": 0.143}, "H3": {"Vzz_1e21_V_per_m2": 2.68, "asymmetry": 0.05, "isotope": "2H", "quadrupole_coupling_size_MHz": 0.185, "highest_NQR_line_MHz": 0.141}, "H4": {"Vzz_1e21_V_per_m2": 2.76, "asymmetry": 0.03, "isotope": "2H", "quadrupole_coupling_size_MHz": 0.191, "highest_NQR_line_MHz": 0.144}, "H5": {"Vzz_1e21_V_per_m2": 2.74, "asymmetry": 0.08, "isotope": "2H", "quadrupole_coupling_size_MHz": 0.189, "highest_NQR_line_MHz": 0.146}, "H6": {"Vzz_1e21_V_per_m2": 3.09, "asymmetry": 0.19, "isotope": "2H", "quadrupole_coupling_size_MHz": 0.213, "highest_NQR_line_MHz": 0.17}, "H7": {"Vzz_1e21_V_per_m2": 2.78, "asymmetry": 0.03, "isotope": "2H", "quadrupole_coupling_size_MHz": 0.192, "highest_NQR_line_MHz": 0.145}, "H8": {"Vzz_1e21_V_per_m2": 2.77, "asymmetry": 0.03, "isotope": "2H", "quadrupole_coupling_size_MHz": 0.192, "highest_NQR_line_MHz": 0.145}, "H9": {"Vzz_1e21_V_per_m2": 2.87, "asymmetry": 0.04, "isotope": "2H", "quadrupole_coupling_size_MHz": 0.198, "highest_NQR_line_MHz": 0.151}, "H10": {"Vzz_1e21_V_per_m2": 2.88, "asymmetry": 0.05, "isotope": "2H", "quadrupole_coupling_size_MHz": 0.199, "highest_NQR_line_MHz": 0.152}, "H11": {"Vzz_1e21_V_per_m2": 2.72, "asymmetry": 0.09, "isotope": "2H", "quadrupole_coupling_size_MHz": 0.188, "highest_NQR_line_MHz": 0.145}, "H12": {"Vzz_1e21_V_per_m2": 2.8, "asymmetry": 0.02, "isotope": "2H", "quadrupole_coupling_size_MHz": 0.193, "highest_NQR_line_MHz": 0.146}, "H13": {"Vzz_1e21_V_per_m2": 2.79, "asymmetry": 0.23, "isotope": "2H", "quadrupole_coupling_size_MHz": 0.193, "highest_NQR_line_MHz": 0.155}, "H14": {"Vzz_1e21_V_per_m2": 2.79, "asymmetry": 0.02, "isotope": "2H", "quadrupole_coupling_size_MHz": 0.192, "highest_NQR_line_MHz": 0.146}, "H15": {"Vzz_1e21_V_per_m2": 2.79, "asymmetry": 0.03, "isotope": "2H", "quadrupole_coupling_size_MHz": 0.193, "highest_NQR_line_MHz": 0.146}, "H16": {"Vzz_1e21_V_per_m2": 2.81, "asymmetry": 0.03, "isotope": "2H", "quadrupole_coupling_size_MHz": 0.194, "highest_NQR_line_MHz": 0.147}, "H17": {"Vzz_1e21_V_per_m2": 2.87, "asymmetry": 0.09, "isotope": "2H", "quadrupole_coupling_size_MHz": 0.198, "highest_NQR_line_MHz": 0.153}, "H18": {"Vzz_1e21_V_per_m2": 2.9, "asymmetry": 0.07, "isotope": "2H", "quadrupole_coupling_size_MHz": 0.2, "highest_NQR_line_MHz": 0.154}, "O1": {"Vzz_1e21_V_per_m2": -14.4, "asymmetry": 0.17, "isotope": "17O", "quadrupole_coupling_size_MHz": 8.93, "highest_NQR_line_MHz": 2.66}, "O2": {"Vzz_1e21_V_per_m2": 15.0, "asymmetry": 0.34, "isotope": "17O", "quadrupole_coupling_size_MHz": 9.29, "highest_NQR_line_MHz": 2.73}, "O3": {"Vzz_1e21_V_per_m2": -14.9, "asymmetry": 0.09, "isotope": "17O", "quadrupole_coupling_size_MHz": 9.22, "highest_NQR_line_MHz": 2.76}, "N1": {"Vzz_1e21_V_per_m2": -6.58, "asymmetry": 0.47, "Vzz_axis": "at 88° to the line to its nearest atom, an H", "isotope": "14N", "quadrupole_coupling_size_MHz": 3.25, "highest_NQR_line_MHz": 2.82}, "N2": {"Vzz_1e21_V_per_m2": -6.27, "asymmetry": 0.6, "Vzz_axis": "at 87° to the line to its nearest atom, an H", "isotope": "14N", "quadrupole_coupling_size_MHz": 3.1, "highest_NQR_line_MHz": 2.79}, "S": {"Vzz_1e21_V_per_m2": -20.7, "asymmetry": 0.94, "isotope": "33S", "quadrupole_coupling_size_MHz": 34.7, "highest_NQR_line_MHz": 19.7}}}, "ground_state": {"method": "r²SCAN+rVV10", "program": "dft", "energy_above_hull_meV_per_atom": 151, "magnetic_order": "none"}, "notes_on_the_results": {"notes": ["By Löwdin's projections, N1's p orbital along the axis of Vzz holds 1.57 electrons, and the two across it 1.24 each on average; N2's p orbital along the axis of Vzz holds 1.55 electrons, and the two across it 1.25 each on average. These counts move charge from anions to cations, so they compare only between sites with like neighbours, and to about 0.03 electron. In our tests such counts followed large changes of a gradient, but not always those of about 10%.", "Where the asymmetry is near 1, Vzz's sign and axis say little.", "The remaining notes are on the crystal's structure and ground state.", "The crystal's relaxation moved far from the starting structure.", "Its cell's b ends 7% shorter than in the measured structure from which it began. The calculation leaves out thermal and zero-point expansion."]}, "run_times": {"this_property": ["r²SCAN+rVV10 single point with electric field gradients (76 atoms, 72 k-points): 24 s on 16 vCPUs (AMD EPYC).", "r²SCAN+rVV10 single point (76 atoms, 72 k-points): 1.7 min on 16 vCPUs (Intel Xeon).", "Together these used 33 vCPU-minutes."]}}